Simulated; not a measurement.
{"formula": "C14H13BrN2O2S", "space_group": "P-1", "property": "band gap", "method": {"name": "HSE06, without phonons or spin–orbit coupling, but for the values that name the coupling", "program": "dft", "known_error": ""}, "notes": ["HSE06's band edges were sought on its k-mesh, at points where the ground state's bands lie at or near their edges, and where its own levels pointed to a narrower gap. So a place that symmetry doesn't fix is usually taken from those bands, and is only rough.", "Coordinates of k are in the reciprocal axes of the conventional cell."], "structure": {"cell": {"a": 5.913, "b": 9.27, "c": 12.599, "alpha": 96.75, "beta": 96.78, "gamma": 92.06}, "sites": [["C", "2i", 0.0495, 0.2572, 0.4884], ["C", "2i", 0.0615, 0.1017, 0.3204], ["C", "2i", 0.1492, 0.9646, 0.6676], ["C", "2i", 0.1592, 0.2118, 0.3999], ["C", "2i", 0.1618, 0.8077, 0.5036], ["C", "2i", 0.1779, 0.0671, 0.2264], ["C", "2i", 0.2336, 0.5652, 0.711], ["C", "2i", 0.2616, 0.9193, 0.5801], ["C", "2i", 0.2594, 0.3515, 0.8177], ["C", "2i", 0.2912, 0.5648, 0.0997], ["C", "2i", 0.3611, 0.4769, 0.788], ["C", "2i", 0.3786, 0.2684, 0.8878], ["C", "2i", 0.3964, 0.6893, 0.0721], ["C", "2i", 0.4141, 0.4821, 0.1688], ["H", "2i", 0.0541, 0.529, 0.6939], ["H", "2i", 0.0844, 0.3181, 0.7858], ["H", "2i", 0.126, 0.3425, 0.5494], ["H", "2i", 0.1165, 0.5329, 0.068], ["H", "2i", 0.227, 0.0498, 0.7286], ["H", "2i", 0.2446, 0.6802, 0.743], ["H", "2i", 0.3226, 0.2639, 0.3917], ["H", "2i", 0.3242, 0.1392, 0.2188], ["H", "2i", 0.2943, 0.173, 0.9108], ["H", "2i", 0.3063, 0.5569, 0.6346], ["H", "2i", 0.3327, 0.3838, 0.1888], ["H", "2i", 0.3702, 0.0258, 0.07], ["H", "2i", 0.4263, 0.9693, 0.5728], ["O", "2i", 0.0176, 0.7364, 0.9569], ["O", "2i", 0.3806, 0.8423, 0.9094], ["N", "2i", 0.1115, 0.9614, 0.1526], ["N", "2i", 0.2274, 0.9575, 0.0648], ["S", "2i", 0.2424, 0.801, 0.9897], ["Br", "2i", 0.321, 0.7373, 0.3869]], "relaxed_in": "r²SCAN+rVV10", "starting_structure": "a measured one from the Crystallography Open Database"}, "values": {"band_gap_eV": 3.71, "gap_type": "indirect", "valence_top_at": "zone-boundary point k = (0.5, 0.5, −0.5)", "conduction_bottom_at": "zone-boundary point k = (0, 0, 0.5)", "least_direct_gap_eV": 3.75, "least_direct_gap_at": "near k = (0.05, 0.07, 0.25)", "band_gap_with_spin_orbit_eV": 3.71}, "ground_state": {"method": "r²SCAN+rVV10", "program": "dft", "energy_above_hull_meV_per_atom": 293, "band_gap_eV": 2.92, "magnetic_order": "none"}, "notes_on_the_results": {"notes": ["Spin–orbit coupling doesn't change the gap in r²SCAN on this structure, and so is taken not to change HSE06's."]}, "run_times": {"this_property": ["HSE06 single point with band energies (66 atoms, 16 k-points, bands at 5 k-points): 58 s on 32 vCPUs (Intel Xeon).", "r²SCAN single point, 2 runs (66 atoms): 11 s (16 k-points) and 30 s (72 k-points) on 16 vCPUs (Intel Xeon).", "r²SCAN single point with band energies, 3 runs (66 atoms, 16 k-points): from 31 s (bands at 60 k-points) to 57 s (bands at 87 k-points) on 16 vCPUs (Intel Xeon), summing to 2.1 min.", "r²SCAN+SOC single point with band energies (66 atoms, 16 k-points, with a search for the band edges over many further k-points): 71 s on 16 vCPUs (Intel Xeon).", "Together these used 94 vCPU-minutes.", "Of these, the runs added for a study of the band edges with spin–orbit coupling (methods run: r²SCAN, r²SCAN+SOC) used 63 vCPU-minutes.", "A calculation may also rest on runs that weren't added for it."]}}